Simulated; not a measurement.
{"formula": "WMo2NiB3", "space_group": "Cmcm", "property": "optical response and colour of a metal", "method": {"name": "r²SCAN", "program": "dft", "known_error": "In our tests on 21 metals, its reflectance near 633 nm missed the measured one by 4 percentage points in the median, but by 19 to 28 in copper, TiN and AuAl₂, and in an earlier test by 38 in VN."}, "notes": ["The spectrum is that of independent particles, without local fields or spin–orbit coupling. The free electrons' damping isn't calculated, but taken as 0.1 eV. The transitions between bands are smeared by 0.1 eV, and their lifetimes, which would smooth peaks and dips, are left out.", "A reflectance is a flat surface's at normal incidence, and the colour is that of its mirror reflection in daylight. They and ε are means over polarisations. The film is free-standing and has that mean ε, and the sunlight is AM1.5G. The sphere is far smaller than the wavelength, and a value for a range is a mean over photon energy.", "The lowest plasmon is taken as the first energy at which ε₁ rises through zero with an ε₂ under 2, or under 5 if that zero is sharp."], "values": {"unscreened_plasma_energy_of_free_electrons_eV": 3.96, "least_unscreened_plasma_energy_over_polarisations_eV": 3.6, "polarisation_of_plasmon_and_onset": "along b", "lowest_plasmon_eV": null, "interband_onset_eV": null, "reflectance_percent": {"450 nm": 52, "550 nm": 57, "633 nm": 58, "650 nm": 58}, "permittivity_at_633_nm": {"ε1": 3.3, "ε2": 28}, "interband_ε2": {"0.5 eV": 61, "0.75 eV": 61, "1 eV": 46, "1.25 eV": 35, "1.5 eV": 30, "2 eV": 28, "3 eV": 17, "5 eV": 14}, "colour_CIELAB": {"L*": 80, "a*": -1, "b*": 4, "C*": 4}, "sunlight_absorbed_by_an_opaque_piece_percent": 41, "daylight_through_a_10_nm_film_percent": 17, "width_of_hyperbolic_range_eV": 0.0, "absorption_of_a_small_sphere_in_water_um2_per_um3": {"400 to 700 nm": 12, "700 to 1350 nm": 4.0}, "mean_interband_ε2_from_800_to_2500_nm": 46}, "structure": {"cell": {"a": 3.18, "b": 8.411, "c": 10.734}, "sites": [["W", "4c", 0, 0.0011, 0.25], ["Mo", "8f", 0, 0.2875, 0.1089], ["Ni", "4a", 0, 0, 0], ["B", "4c", 0, 0.7072, 0.25], ["B", "8f", 0, 0.4124, 0.6041]], "relaxed_in": "r²SCAN", "starting_structure": "a calculated one, made by putting other elements into a structure from the Materials Project or the Crystallography Open Database and relaxing it with the learned potential PET-OMat"}, "ground_state": {"method": "r²SCAN", "program": "dft", "energy_above_hull_meV_per_atom": 1, "magnetic_order": "none"}, "notes_on_the_results": {"notes": ["The free electrons' plasma energy is 3.96 eV (3.6 along a, 4.2 along b and 4.1 along c). The plasmon is given for light polarised along b, where the crystal conducts best. That polarisation's ε₁ first rises through zero at 0.59 eV, but with an ε₂ of 82 that is too damped to count as a plasmon. That polarisation has no plasmon up to 24 eV.", "For light polarised along b, the ε₂ of the transitions between bands is already over 1 at 0.3 eV, the lowest energy that is looked at, so no onset is given.", "At 633 nm, by axis, ε is 11 + 27i along a, −1.9 + 25i along b and 0.71 + 32i along c. Depending on the polarisation, it reflects 54% along a, 58% along b and 61% along c, a contrast of 7 points.", "The absorption of a small sphere of it in water has no strong, clear peak between 0.5 and 5 eV, but rises to 37 μm² per μm³ by 5 eV. The sphere's plasmon needs ε₁ near −3.5 and a small ε₂.", "From 0.67 eV to 2.95 eV, ε₁ is negative for one polarisation and positive for another, and that is the widest of several such stretches. But to count as hyperbolic it has to be larger in size than ε₂ in both, and no such range is 0.05 eV wide. Within that stretch it comes nearest at 2.46 eV, where ε is 6.2 + 28i along a, −0.10 + 18i along b and −5.3 + 23i along c."]}, "run_times": {"this_property": ["r²SCAN single point with independent-particle optics (14 atoms, 450 k-points, 89 empty bands, k·p interpolation between the k-points): 30 min on 4 vCPUs (AMD EPYC)."]}}